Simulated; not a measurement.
{"formula": "KPd2Se3", "space_group": "R-3m", "property": "spin–orbit splittings at the band edges", "method": {"name": "r²SCAN with spin–orbit coupling", "program": "dft", "known_error": "In our tests on 11 semiconductors with no atom heavier than tellurium, r²SCAN's split-off energies were typically 5% under the measured ones (in Carrier and Wei, arXiv:cond-mat/0403409), while its gaps are usually too narrow, and its spin splittings have had only one test against measurement (Sakano et al., arXiv:1205.3005)."}, "notes": ["The bands, and so the gap, were made self-consistent with spin–orbit coupling, with no atom moved.", "The crystal has an inversion, which with time reversal keeps every level twofold, so no band's spins are split.", "Coordinates of k are in the reciprocal axes of the conventional cell."], "caution": "The crystal's structure or ground state is in some doubt; see the notes after the results.", "values": {"r²SCAN_gap_without_the_coupling_eV": 0.78, "r²SCAN_gap_with_the_coupling_eV": 0.66, "valence_top_at": "zone-boundary point k = (0, 0.5, 1)", "conduction_bottom_at": "zone-boundary point k = (0, 0.5, 1)", "valence_spin_splitting_meV": 0, "valence_spin_splitting_coefficient_α_eV_Å": 0, "conduction_spin_splitting_meV": 0, "conduction_spin_splitting_coefficient_α_eV_Å": 0}, "structure": {"cell": {"a": 7.286, "c": 19.276}, "sites": [["K", "6c", 0, 0, 0.2005], ["Pd", "3a", 0, 0, 0], ["Pd", "9e", 0.5, 0, 0], ["Se", "18h", 0.1629, 0.8371, 0.5991]], "relaxed_in": "r²SCAN+rVV10", "starting_structure": "a calculated one, made by putting other elements into a structure from the Materials Project or the Crystallography Open Database and relaxing it with the learned potential PET-OMat"}, "ground_state": {"method": "r²SCAN+rVV10", "program": "dft", "energy_above_hull_meV_per_atom": 0, "magnetic_order": "none"}, "notes_on_the_results": {"notes": ["Without the coupling, neither edge is a threefold level that lies clear of the other bands, so no split-off energy is given.", "The remaining notes are on the crystal's structure and ground state.", "At its size, the gap in r²SCAN+rVV10 is typically 20 to 40% too narrow, by our tests, and can be under half the real one."]}, "run_times": {"this_property": ["r²SCAN single point, 2 runs (12 atoms): 6 s (50 k-points) and 14 s (5×5×5 k-mesh) on 4 vCPUs (Intel Xeon).", "r²SCAN single point with band energies (12 atoms, 108 k-points, bands at 62 k-points): 16 s on 16 vCPUs (Intel Xeon).", "r²SCAN single point with band energies, 3 runs (12 atoms, 108 k-points, bands at 19 k-points): 15 to 40 s each on 4 vCPUs (Intel Xeon), summing to 93 s.", "r²SCAN+SOC single point with band energies (12 atoms, 4×4×4 k-mesh, with a search for the band edges over many further k-points): 20 s on 16 vCPUs (Intel Xeon).", "Together these used 17 vCPU-minutes."]}}